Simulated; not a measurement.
{"film": "amorphous InGaZnO₄ (cooled at 3 K/ps)", "defect": "one H in an oxygen vacancy", "method": "Plane-wave PAW DFT in VASP 6.6.1, with the potentials In_d, Ga_d_GW, Zn, O and H, at 450 eV, in a periodic amorphous cell of about 72 metal atoms, made self-consistent at the one k-point (¼, ¼, ¼). Each run begins with a rough one in PBEsol, which in a charged cell gives a BRMIX warning, as it starts from neutral atoms. Every run is a single point at a structure that r²SCAN relaxed in our DFT code, in a cell that a learned potential had quenched. A defect's structure is a minimum from a search about one site. It needn't be the lowest there, nor its charge the stable one. The cell has one defect for about 100 O, and a uniform background cancels any charge. Its O are matched to the perfect film's by the least movement, which also names any vacant site, and a distance from the defect is from the nearest of that site and its H. r²SCAN and LAK are meta-GGAs, and HSE06 is a screened hybrid. A shift is a core electron's binding energy, as XPS sees it, less its element's mean in the perfect cell. An initial-state shift has no hole, and is that of the depth of r²SCAN's 1s level, for the metals too. A shift with the hole comes from the cost in total energy of taking an electron from one atom's O 1s, In 3d, Ga 2p or Zn 2p shell and out of the cell, while the valence electrons relax, without spin, and the atoms and the other core electrons are held. That cost less the 1s level's depth is set against its mean over eight O, or two atoms of that metal, drawn at random from the perfect cell, and the difference is added to the initial-state shift. A defect's cell is aligned with the perfect one on the levels of the half of the atoms that lie furthest from the defect. The atoms described are any hydroxyl's O, the nearest metal to any H on metal and, where electrons are trapped, the nearby metal or pair of metals whose spheres gain most s electrons in r²SCAN. Beside an H, those must also match the metals that hold the electrons in our DFT code. If that leaves no O or no metal, the most changed one is added, which is that within 4 Å whose 1s level the defect moves most, up or down. In, Ga and Zn count as bonded to O within 2.65, 2.35 and 2.5 Å, and to H within 2.45, 2.2 and 2.25, and H to O within 1.3.", "film's_making": "The film is modelled by 8 cubic, periodic and stoichiometric cells of 168 atoms, with no surface and no hydrogen of their own. A learned potential cooled each from a melt, at 3 K/ps from 1,900 to 700 K, at no pressure. r²SCAN relaxed the cells to zero pressure, though a cube keeps a shear stress of about 1 GPa, and aged them: it put a vacancy (neutral, and +2) or a proton at each O, or a hydride beside each metal atom, relaxed, undid that and relaxed again, and kept any form that was over 0.04 eV lower with no O–O or metal–metal bond. A wider search can still find lower ones. A sputtered or ALD film isn't made so, and its structure may differ.", "known_errors": "An initial-state shift can have the wrong sign beside a defect: in our first 450 or so defects, r²SCAN's hole added 0.4 to 1.0 eV at a hydroxyl, and took 0.3 to 1.0 eV from a metal with trapped electrons, 0.2 ± 0.1 from a hydride's metal and 0.1 ± 0.2 from an O beside a vacancy. Beside a charged defect that was alone, with no free carriers, the shifts would be roughly 0.2 eV higher for each positive charge and lower for each negative one, which can be 100% of them, and that isn't added. The few drawn atoms leave the zero of the shifts with a hole unsure by about 0.04 eV, or 8% of a shift of 0.5 eV. In five defects' cells, a cutoff of 600 eV or four k-points moved r²SCAN's shifts by at most 0.01 eV, or 2% of their mean size. Between gases, such shifts were within about 5% of those of PySCF with all electrons, though each metal had only two or three gases. No larger cell was tried, and no second code has repeated a film.", "lab_check": "Against hydroxyls' measured O 1s shifts in eight crystalline hydroxides and oxyhydroxides, r²SCAN's were 14% (0.16 eV) off on average, mostly too small, which passes our bar of 25%. LAK's and HSE06's were 12% off. In amorphous InGaZnO₄, ZnGa₂O₄ and ZnAl₂O₄, seven separations of O 1s from a metal's line, less the same in that metal's own oxide, were 92% (0.23 eV) off in r²SCAN, which misses that bar, though the sources themselves scatter by 0.1 to 0.3 eV. The shifts of metal–metal bonds in GaSe and InSe had the right sign and were 33% too small, but are too few for a test. No shift at a vacancy or a hydride was checked.", "series": "XPS shifts: single H atoms in oxygen vacancies in amorphous InGaZnO₄ (cooled at 3 K/ps)", "cell": {"name": "cell 8, site 166", "atoms_with_no_defect": "In24 Ga24 Zn24 O96", "side_Å": 12.8, "film's_density_g/cm³": 5.88}, "charge": "+1", "hydrogen_is": "H on metal", "metals_about_the_vacant_site_in_the_perfect_film": "In3", "atoms_within_4_Å_of_the_defect_or_described_below,_by_their_numbers_in_this_cell,_xyz_in_Å": "the vacant site: -0.08 0.12 0.24; H 167: 0.00 0.00 0.00; In 12: -1.42 -1.18 0.10; In 16: 1.46 0.89 -1.12; O 130: 1.03 2.08 0.75; In 8: -0.95 1.70 1.71; O 153: 0.26 -2.60 0.62; O 155: -0.08 0.51 -2.65; O 157: -2.45 0.23 1.64; Ga 37: 2.14 0.98 1.97; O 127: 1.85 -0.89 2.35; O 90: -2.71 -0.20 -1.44; O 165: 3.05 0.55 0.34; O 72: -1.78 2.75 -0.06; O 88: 0.53 1.20 3.14; O 146: -1.22 -2.27 -1.97; Ga 39: -1.48 -0.72 -2.96; Ga 34: 1.89 -2.51 1.47; O 113: 2.56 -0.44 -2.39; Ga 27: 0.57 -0.55 3.74; O 163: 1.02 2.85 -2.03; Ga 24: -0.66 3.55 -1.36; O 139: -1.06 -1.26 3.73; O 137: -2.40 -3.04 0.47; In 23: -3.19 1.88 -1.40", "atoms": [{"line": "O 1s of atom 130", "is": "the most changed O within 4 Å", "neighbours_(and_how_many_O_each_metal_has)": "Ga at 1.86 Å (4 O), Ga at 1.98 Å (5 O), In at 2.23 Å (5 O), In at 2.26 Å (5 O)", "from_the_defect_Å": 2.31, "in_the_perfect_film": "Ga at 1.81 Å (4 O), Ga at 1.94 Å (5 O), In at 2.29 Å (6 O), In at 2.29 Å (6 O)", "moved_from_there_Å": 0.21, "initial-state_shift_in_r²SCAN_eV": 0.48, "of_which_the_change_from_the_perfect_film_eV": 0.72, "shift_with_the_hole_eV": {"r²SCAN": 0.53, "LAK": 0.52, "HSE06": 0.56}}, {"line": "In 3d of atom 12", "is": "the nearest metal to an H on metal", "neighbours": "O at 2.13, 2.24, 2.25, 2.33 and 2.35 Å; H at 1.85 Å; nearest metal Ga at 3.10 Å", "from_the_defect_Å": 1.85, "in_the_perfect_film": "O at 1.99, 2.10, 2.22, 2.34, 2.39 and 2.52 Å; nearest metal Ga at 3.10 Å", "moved_from_there_Å": 0.16, "initial-state_shift_in_r²SCAN_eV": 0.54, "of_which_the_change_from_the_perfect_film_eV": 0.41, "shift_with_the_hole_eV": {"r²SCAN": 0.28, "LAK": 0.31, "HSE06": 0.27}}], "other_atoms_within_4_Å": {"columns": "the atom (and its neighbours), its distance from the defect in Å, its initial-state shift in r²SCAN, and the change in that from the perfect film, in eV", "rows": ["In 16 (5 O and 1 H, was 6 O) 2.04 0.69 0.57", "In 8 (5 O, was 6 O) 2.32 0.15 0.59", "O 153 (In2Ga, was In2GaZn) 2.69 -0.22 -0.12", "O 155 (InGa2Zn) 2.70 -0.21 0.14", "O 157 (In2Zn2) 2.75 0.16 0.36", "Ga 37 (5 O) 2.94 0.13 0.25", "O 127 (Ga3) 3.04 0.01 0.19", "O 90 (In3Ga) 3.07 -0.04 -0.03", "O 165 (InGa2) 3.11 0.06 0.27", "O 72 (In2GaZn) 3.14 0.30 0.08", "O 88 (InGa2) 3.15 -0.28 0.29", "O 146 (In2GaZn) 3.24 0.21 0.03", "Ga 39 (5 O) 3.39 -0.06 -0.01", "Ga 34 (4 O) 3.47 0.01 0.00", "O 113 (In2Zn2) 3.53 0.47 0.10", "Ga 27 (4 O) 3.62 -0.28 0.12", "O 163 (InGa2Zn) 3.64 0.54 0.08", "Ga 24 (5 O) 3.83 0.11 0.06", "O 139 (InGaZn) 3.88 -0.54 0.02", "O 137 (In3Ga) 3.90 0.46 -0.06", "In 23 (6 O) 3.93 0.00 -0.03"]}, "initial-state_shifts_in_r²SCAN_of_the_cell's_95_O": {"mean_change_from_the_perfect_film_of_the_14_within_4_Å_eV": 0.15, "greatest_eV": {"here": 0.82, "at_the_same_sites_in_the_perfect_film": 0.76}, "number_over_+0.8_eV": {"here": 1, "at_the_same_sites_in_the_perfect_film": 0}}, "rough_addition_to_the_shifts_beside_the_defect_if_it_were_alone,_with_no_background_or_free_carriers,_as_a_point_charge_in_the_film's_calculated_static_permittivity_eV": 0.2, "mean_seconds_for_one_hole_on_16_vCPUs,_with_the_last_two_starting_from_r²SCAN's_orbitals": {"the start in PBEsol": 240, "r²SCAN": 466, "LAK": 502, "HSE06": 2280}, "run_times": ["r²SCAN ground state, with core levels and field gradients, in VASP, 2 runs (168 atoms): 799 to 872 s each on 16 vCPUs (AMD EPYC).", "single points with a core hole in r²SCAN, then LAK, then HSE06, in VASP, 2 runs (168 atoms): 3,300 to 3,679 s each on 16 vCPUs (AMD EPYC, Intel Xeon).", "LAK ground state, with core levels and field gradients, in VASP (168 atoms): 931 s on 16 vCPUs (Intel Xeon).", "HSE06 ground state, with core levels and field gradients, in VASP (168 atoms): 2,701 s on 16 vCPUs (Intel Xeon)."]}